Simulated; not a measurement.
{"formula": "C6H4CrErNO6", "space_group": "P2_12_12_1", "property": "Bader charges", "method": {"name": "r²SCAN+rVV10, with Bader's analysis of the density", "program": "our DFT code", "known_error": "In our tests on ten compounds of lanthanides with 4f in the core, our DFT code's charge on the lanthanide was 0.03 to 0.08 e higher than VASP's, and no other element's differed by more."}, "notes": ["Sites are numbered by element in the order of the structure's list, and are given only where an element's atoms differ by 0.05 e or more.", "A Bader charge is not an oxidation state: in a salt it's usually smaller, and in an alloy it also counts how the atoms share the space.", "Our own script averages the atoms' charges, and gives any maximum of the density on a bond between two like atoms of a non-metal or metalloid to those atoms.", "The remaining notes are on the crystal's structure and ground state.", "Er is calculated as trivalent, with its 4f electrons held in the core, so their moment and levels are left out. Its PAW file is pslibrary's, regenerated with an added f projector that was set by agreement with VASP.", "The gap in r²SCAN+rVV10 is usually too narrow, but the 4f levels that are left out, above all Pr's and Tb's, can really lie inside a wide gap, and make the real one narrower still."], "values": {"mean_charges_e": {"N": -1.33, "H": 0.1, "Er": 2.29, "Cr": 2.2, "C": 0.46, "O": -1.06}, "charges_of_unlike_sites_e": {"C1": -0.02, "C2": 0.54, "C3": 1.76, "C4": -0.04, "C5": 0.54, "C6": -0.02, "O1": -1.29, "O2": -0.95, "O3": -0.76, "O4": -1.28, "O5": -1.06, "O6": -1.0}, "mean_basin_volumes_Å3": {"N": 13.0, "H": 6.0, "Er": 12.3, "Cr": 7.1, "C": 9.7, "O": 15.4}}, "structure": {"cell": {"a": 6.54, "b": 6.908, "c": 18.844}, "sites": [["N", "4a", 0.2334, 0.0408, 0.3941], ["H", "4a", 0.0317, 0.6991, 0.1172], ["H", "4a", 0.0148, 0.1307, 0.9145], ["H", "4a", 0.1213, 0.6859, 0.9885], ["H", "4a", 0.0865, 0.162, 0.0445], ["Er", "4a", 0.1171, 0.8577, 0.7759], ["Cr", "4a", 0.1703, 0.6208, 0.2798], ["C", "4a", 0.0135, 0.1135, 0.4916], ["C", "4a", 0.0629, 0.121, 0.4203], ["C", "4a", 0.1068, 0.0353, 0.6161], ["C", "4a", 0.1433, 0.0161, 0.5379], ["C", "4a", 0.1491, 0.0639, 0.938], ["C", "4a", 0.1895, 0.0827, 0.0101], ["O", "4a", 0.0379, 0.1974, 0.6356], ["O", "4a", 0.0429, 0.1543, 0.2636], ["O", "4a", 0.1282, 0.5579, 0.3592], ["O", "4a", 0.1466, 0.8952, 0.6561], ["O", "4a", 0.1781, 0.5439, 0.7396], ["O", "4a", 0.1838, 0.1841, 0.7759]], "relaxed_in": "r²SCAN+rVV10", "starting_structure": "a measured one from the Crystallography Open Database"}, "ground_state": {"method": "r²SCAN+rVV10", "program": "our DFT code", "energy_above_hull_meV_per_atom": 270, "magnetic_order_without_4f_moments": "none"}, "notes_on_the_results": {"notes": ["The basins leave out 3% of the cell, where the density is under 0.001 electrons per bohr³."]}, "run_times": {"this_property": ["Our DFT code, r²SCAN+rVV10 single point with Bader charges (76 atoms, 50 k-points): 1.8 min on 16 vCPUs (AMD EPYC)."]}}